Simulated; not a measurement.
{"formula": "Cu3Sn", "space_group": "P6_3/mmc", "property": "dilute substitutional solute", "of": {"solute": "Sr"}, "method": {"name": "r²SCAN supercell, relaxed in a fixed cell and corrected for its strain", "program": "dft", "known_error": "In pure non-magnetic metals, plain r²SCAN missed 22 measured heats of solution by 0.13 eV on average and up to 0.5, 32 changes of volume by 0.6 Å³ and up to 3.8, with transition metals' the worst, and 18 bindings with a vacancy by 0.07 eV and up to 0.2, and all three heats at saturation were 0.3 to 0.7 eV too high; no compound was checked."}, "notes": ["One atom of Sr took the place of one of Sn or Cu in a supercell of 48 atoms that repeats every 9.5 Å, and the atoms were relaxed in the fixed cell. Each of two unlike sites was calculated.", "The values leave out spin–orbit coupling.", "The remaining notes are on the crystal's structure and ground state.", "r²SCAN puts grey tin, the reference for Sn, about 0.1 eV per atom too far below white tin, the metal (against the real difference in Mehl et al., arXiv:2010.07168). So a metal's formation energy can be about 0.1 eV too high for each Sn atom, as our fit to measured intermetallics also finds, with a wide scatter. That changes its energy above the hull only where elemental Sn is a competing phase."], "values": {"replaces": "Sn", "heat_of_solution_from_its_element_eV": 0.53, "chemical_potential_of_the_replaced_atom_for_that_heat_from_its_element_eV": 0.0, "heat_of_solution_at_saturation_eV": 2.58, "change_of_volume_Å3_per_solute_atom": 16.3}, "structure": {"cell": {"a": 5.512, "c": 4.27}, "sites": [["Cu", "6h", 0.8446, 0.6892, 0.25], ["Sn", "2c", "1/3", "2/3", 0.25]], "relaxed_in": "r²SCAN", "starting_structure": "a calculated one from the Materials Project"}, "ground_state": {"method": "r²SCAN", "program": "dft", "energy_above_hull_meV_per_atom": 26, "magnetic_order": "none"}, "notes_on_the_results": {"notes": ["Its heat of solution on Sn is 0.53 eV, counted from fcc Sr (space group Fm-3m, ferromagnetic in r²SCAN, unlike the real metal; the moments lower that metal by about 8 meV per Sr atom). By these energies the host lies above a mixture of other phases, and so can't grow in equilibrium. The conditions that those would set stand in for its growth, with a chemical potential, counted from the element at 0 K, of 0.00 eV for Sn. The heat would be 1.83 eV on Cu. At saturation the heat on Sn is 2.58 eV, with chemical potentials, counted from the elements at 0 K, of −2.06 eV for Sr and 0.00 eV for Sn, in equilibrium with elemental Cu, elemental Sn and solid SrCu₉Sn₄ from the Materials Project. The higher the heat at saturation, the less dissolves. The host lies 26 meV per atom above its competing phases of other formulas, and is taken as level with them for the chemical potentials, which is a convention: setting them by the host and some of those phases could move a heat by many times that much.", "With the Sr on Sn, relaxing moves the nearest atoms: 12 Cu by 0.15 to 0.33 Å outwards. The Sr ends 0.02 Å off the site, and as nearest neighbours has 12 Cu at 2.92 to 3.05 Å. By the cell's stress and the host's bulk modulus, each atom of Sr would swell the crystal by 16.3 Å³, or 116% of a mean atom's volume. For the fixed cell's strain, 0.10 eV has been taken off its energy there. For a large misfit, larger cells changed the heats by up to 0.2 eV in our three tests, and may change them by more. This state has no moments, and no run started with one on the solute.", "On Cu the Sr would change the volume by +27.8 Å³, and has 10 Cu at 2.79 to 3.22 Å and 4 Sn at 3.00 to 3.04 Å.", "No site between the atoms was calculated. Each cell was relaxed again after the Sr had been pushed 0.3 Å off its place, so that no symmetry could hold it. That gained no more than 0.02 eV. A lower form may still have been missed. Zero-point motion and the entropy of vibrations are left out."]}, "run_times": {"this_property": ["Choice of a supercell: 2 s on 16 vCPUs (Intel Xeon).", "r²SCAN single point, 3 runs (8 atoms, 1,296 k-points): 19 to 21 s each on 4 vCPUs (AMD EPYC), summing to 59 s.", "r²SCAN single point, 4 runs (48 atoms): from 52 s (3×3×3 k-mesh, spin-polarised) to 4.9 min (6×6×6 k-mesh) on 16 vCPUs (AMD EPYC), summing to 9.4 min.", "r²SCAN relaxation in a fixed cell, 6 runs (48 atoms, 3×3×3 k-mesh): from 50 s (6 steps) to 2.6 min (7 steps) on 16 vCPUs (AMD EPYC), summing to 8.6 min.", "Together these used 4.9 vCPU-hours.", "Its runs, timed or not, include those on the perfect crystal, but not any shared ones behind its elements' energies and its competing phases."]}}